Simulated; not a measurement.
{"formula": "SrHfO3", "space_group": "Pnma", "property": "the band gap in LAK, TASK, mTASK or HLE17, semilocal stand-ins for a hybrid", "method": {"name": "a meta-GGA made for gaps, starting from the crystal as relaxed in r²SCAN", "program": "VASP 6.6.1", "settings": {"functional": "TASK"}, "run_in": "TASK", "in_general": "Each meta-GGA is self-consistent on the ground state's structure and magnetic order, without spin–orbit coupling. Against measured gaps, our mean signed errors for s–p semiconductors and for insulators over 4.5 eV were: TASK +0.1 and −0.5 eV, mTASK +0.4 and +0.5, LAK −0.2 and −2.4, HLE17 −0.3 and −1.7, and r²SCAN −0.6 and −2.5. All were low for oxides with empty d shells, and TASK averaged −0.7 in oxides and fluorides. VASP gives the levels, and our own scripts find the band edges. Any check in GPAW calls Libxc through a wrapper of our own for LAK and HLE17, and makes some of its PAW files afresh."}, "structure": {"cell": {"a": 5.798, "b": 8.164, "c": 5.768}, "sites": [["Sr", "4c", 0.0264, 0.25, 0.4943], ["Hf", "4a", 0, 0, 0], ["O", "4c", 0.4849, 0.25, 0.5694], ["O", "8d", 0.2176, 0.5365, 0.7175]], "relaxed_in": "r²SCAN", "starting_structure": "a calculated one from the Materials Project"}, "values": {"band_gap_in_TASK_in_eV": 5.56, "excess_of_the_least_direct_gap_over_the_band_gap_in_TASK_in_eV": 0.02}, "notes_on_the_results": {"notes": ["Band gap in TASK, by VASP, on the structure that r²SCAN gave: 5.56 eV, indirect, from a point near k = (0, 0.08, 0.12) to Γ. At their nearest, the two edges' k-points lie 0.15 Å⁻¹ apart. The least direct gap is 5.58 eV, at Γ. Here k is in the reciprocal axes of the conventional cell.", "Band gap in r²SCAN itself, by our DFT code in the ground state: 4.78 eV, direct, at Γ."]}, "run_times": {"this_calculation": ["VASP, TASK ground state and band-edge search (20 atoms, 36 k-points): 8.8 min on 16 vCPUs (AMD EPYC)."]}}